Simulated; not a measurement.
{"formula": "CeThNi2Ge2", "space_group": "P-3m1", "property": "magnetic ground state among collinear orders", "method": {"name": "r²SCAN", "program": "dft", "known_error": "On compounds of Ce, Yb and the actinides in our tests, it told rightly whether a magnet has a net moment or is an antiferromagnet in 29 of 41, and gave moments to 30 of 43 that have no magnetic order. Its competing phases and elements may have used any of our builds. Put on one zero, their energies agreed within 0.13 meV per atom in nine of ten, but about one magnetic run in fifty ended in another state."}, "notes": ["The moments are spins alone, and a site's is that within a sphere whose radius is about 0.4 of its atom's shortest bond.", "The values with spin–orbit coupling rest on a further run, with no atom moved and the spins started along c. All the others leave it out.", "r²SCAN leaves the 4f electron of trivalent Ce at the Fermi level, which can make an insulator a metal. A partly filled 4f shell has several states in r²SCAN, and a calculation can end in one that is up to 0.1 eV per atom above the lowest.", "r²SCAN can give a metal moments that are too large, or that the real one lacks, and can choose the wrong order.", "The moment on Ce is the spin alone, without the orbital moment, which opposes the spin and is usually larger."], "caution": "Some of these results are doubtful; see the notes after them.", "values": {"magnetic_order": "antiferromagnetic", "kind_of_order_is_decided_in_this_method": false, "net_moment_μB_per_formula_unit": 0.0, "site_moments_μB": {"Ce": [0.52, -0.52]}, "with_spin_orbit": {"sizes_of_spin_moments_μB": {"Ce": 0.45}}, "without_it_on_the_same_k_points": {"sizes_of_spin_moments_μB": {"Ce": 0.51}}, "list_of_orders": [{"order": "the ground state's order (spins opposed in 2/3 of the Ce–Ce pairs at 4.18 Å, 2/3 at 7.24 Å and none at 7.80 Å)", "energy_meV_per_magnetic_atom": -2.7}, {"order": "spins opposed in 2/3 of the Ce–Ce pairs at 4.18 Å, 1/3 at 7.24 Å and none at 7.80 Å", "energy_meV_per_magnetic_atom": -0.8}, {"order": "spins opposed in 2/3 of the Ce–Ce pairs at 4.18 Å, 2/3 at 7.24 Å and all at 7.80 Å", "energy_meV_per_magnetic_atom": -0.3}, {"order": "parallel spins", "energy_meV_per_magnetic_atom": 0}]}, "structure": {"cell": {"a": 4.181, "c": 7.803}, "sites": [["Ce", "1a", 0, 0, 0], ["Th", "1b", 0, 0, 0.5], ["Ni", "2d", "1/3", "2/3", 0.2535], ["Ge", "2d", "1/3", "2/3", 0.7566]], "relaxed_in": "r²SCAN", "starting_structure": "a calculated one from the Alexandria database"}, "ground_state": {"method": "r²SCAN", "program": "dft", "energy_above_hull_meV_per_atom": 0}, "notes_on_the_results": {"notes": ["By their coarse meshes of k-points, the list's energies can be several meV off.", "The magnetic order is undecided, since the lowest states are too close to rank with confidence. The values are for one of them. Spins are opposed in 2/3 of the Ce–Ce pairs at 4.18 Å. The spins form alternating (100) layers, 3.6 Å apart.", "This is the lowest state found from seven collinear starts. The list's distances and energies, per Ce, are from rougher runs with fewer k-points, on the structure relaxed from parallel spins. With the full k-points, and relaxed only where that promised a gain, this state lies 2.4 meV per Ce below parallel spins. Relaxing this order promised next to no gain, so its structure is the one to which the parallel start relaxed. The list leaves out further states, from +1.4 up."]}}